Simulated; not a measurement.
{"material": "amorphous SiO₂/largely crystalline HfO₂ with an oxide layer of 50% Ga and 50% Ti", "family": "dipole layers between amorphous silica and largely crystalline hafnia", "design": {"dopant": "Ga", "codopant": "Ti", "share": 50}, "added_cations_1e14_per_cm2": {"Ga": 3.63, "Ti": 3.63}, "method": "Learned potentials made this structure. NEP89 quenched the two films, and PET-MAD relaxed them, and then, with every mass set to 25 u, melted the middle of the stack at 5000 K, held it at 3200 K for 4.5 ps, cooled it to 1400 K in 9 ps and then to 100 K, and relaxed it. r²SCAN at 500 eV (PAW, Γ point, dipole correction) then relaxed it for up to 12 steps, towards 0.12 eV/Å. Atoms tagged 0 stayed where the potentials put them, and those tagged 2 moved as one body. The undoped stacks' and crystalline oxides' values were calculated beforehand in the DFT code, with the same PAW files. A threshold shift is the vacuum step of a blank, which is the same stack with a layer of HfO₂, less this stack's.", "check_against_measurements": "This method missed its check: for six elements, differences between mean shifts were 0.32 V off, where 0.25 was allowed and predicting no change gives 0.44. That supports a large change's direction, and not its size. The other quantities are unchecked. No measured shift was compared for Ga. Measured with Ti alone, in other stacks: about +0.25 V for 1 nm of its oxide (Maeng et al., Applied Physics Letters 96, 082905, 2010).", "limits": "There is no silicon channel, gate metal or fixed charge, and the layer was put at the interface by hand. The potentials have no explicit long-range electrostatics. PET-MAD's energies favour large dipoles more than r²SCAN's do, so it probably exaggerates differences between layers. The slab's free faces can set its gap. The melt's height is fixed by an assumed volume for each oxide, which the added thickness mostly repeats.", "note": "This is one small glass. Its step scatters from glass to glass by 0.6 to 1.2 V, depending on the layer, so only the mean of many is a prediction. A state's shares are as the DFT code divides it among the atoms, and another division would give other shares.", "zero_of_the_shifts": "The blank only adds HfO₂ to HfO₂, which should shift nothing, yet its vacuum step lies 0.26 ± 0.05 V from that of the stack with no layer, for an unknown cause. So the zero of these shifts is unsure by about that much, and those from the blank were mostly more negative than the measured ones.", "threshold_shift_of_all_cells_V": {"mean": 0.102, "standard_error": 0.063, "cells": 127, "mean_from_the_stack_with_no_layer": 0.364}, "r2SCAN": {"vacuum_step_hafnia_less_silica_eV": -0.171, "slab_gap_eV": 2.537, "highest_filled_state_shares": {"O": 0.95, "Si": 0.0, "Hf": 0.05, "Ga": 0.0, "Ti": 0.0}, "lowest_empty_state_shares": {"O": 0.22, "Si": 0.0, "Hf": 0.04, "Ga": 0.01, "Ti": 0.73}, "threshold_shift_V": -1.379, "largest_force_left_eV_per_angstrom": 0.112, "dopants": {"Ga": {"effective_coordination_number": 3.97, "oxygen_bond_angstrom": 1.851, "share_of_its_oxygens_on_Si": 0.15, "share_of_its_oxygens_on_Hf": 0.77}, "Ti": {"effective_coordination_number": 4.72, "oxygen_bond_angstrom": 1.897, "share_of_its_oxygens_on_Si": 0.33, "share_of_its_oxygens_on_Hf": 0.72}}, "Si_O_Si_bridges": 39, "oxygens_on_one_Si": 18, "O_O_bonds": 0}, "structure_from_the_learned_potentials": {"cell_angstrom": [10.5, 10.5, 29.0], "elements": "O O Si O O O O O O O Si O O O Si Si O O Si Si O O Si Si O O Si O Si Si O Si Si Si Si Si O Si Si O Si O Si O O O O O Si O O O O O O Si O O O O O O O Si O O Si O O O O O Hf O O Hf O O O O O Hf Hf Hf O Hf O O O O Hf O O O Hf O O Hf Hf O O O O O O O Hf O O O Hf Hf Hf O O O O O O O O Hf O O O Hf Hf Hf O Hf O Hf O O Hf O O O O Hf Hf Hf O O O Ga O O Ga O O O Ga O Ti Ti O O O O O Ti O Ti Ga O", "tags": "0101110100101101000010010111110001110000000001010000111101111101111110002112122122111122222122111122112112122111211221212211211212222112112212211111111111111111111111", "positions_angstrom": [[8.918, 8.432, 8.413], [1.526, 6.817, 11.299], [9.775, 1.052, 7.179], [8.072, 10.076, 10.296], [9.523, 7.852, 10.964], [5.67, 0.462, 11.071], [4.837, 8.443, 8.011], [7.393, 8.261, 13.39], [6.283, 1.078, 8.627], [0.777, 1.049, 6.592], [3.505, 8.078, 16.227], [5.702, 6.305, 5.583], [1.945, 1.714, 9.288], [4.773, 6.575, 9.95], [7.134, 6.383, 6.455], [0.257, 7.523, 12.036], [3.78, 4.45, 5.328], [2.109, 9.531, 5.467], [1.842, 8.138, 6.308], [5.511, 2.351, 7.981], [6.478, 6.448, 11.829], [2.535, 3.349, 7.281], [4.111, 5.93, 5.978], [7.811, 3.779, 10.389], [6.579, 3.515, 7.758], [5.172, 6.899, 13.99], [0.61, 1.045, 9.866], [1.514, 4.51, 12.747], [5.992, 7.64, 12.828], [9.301, 9.044, 9.874], [4.159, 5.885, 7.602], [8.142, 3.76, 7.48], [2.794, 3.078, 8.85], [8.148, 4.26, 13.36], [0.374, 5.006, 13.773], [10.438, 5.454, 16.565], [8.94, 2.442, 6.88], [2.239, 0.499, 6.165], [9.228, 8.556, 6.822], [8.087, 7.658, 6.053], [5.133, 6.892, 8.446], [8.111, 5.044, 6.455], [3.501, 2.99, 6.017], [4.367, 2.756, 9.05], [4.866, 2.257, 6.507], [8.422, 4.442, 11.731], [2.849, 6.98, 5.66], [6.293, 4.37, 10.292], [3.508, 9.333, 8.34], [3.264, 0.193, 7.446], [6.653, 6.576, 7.997], [2.259, 8.384, 7.877], [5.054, 8.647, 11.983], [0.927, 5.158, 15.287], [2.275, 4.268, 9.8], [4.384, 9.985, 11.367], [0.204, 7.961, 6.365], [10.255, 6.473, 13.224], [7.688, 2.154, 10.557], [4.154, 5.026, 11.82], [4.42, 9.205, 17.13], [0.595, 8.924, 12.768], [8.663, 4.085, 8.991], [6.927, 0.794, 10.119], [3.606, 9.695, 9.924], [9.679, 6.841, 16.135], [5.456, 5.539, 11.005], [0.184, 1.728, 11.233], [9.392, 4.299, 16.896], [9.102, 10.183, 6.57], [2.8, 1.732, 5.234], [9.939, 0.973, 8.799], [10.352, 7.96, 23.339], [5.06, 10.463, 20.031], [9.724, 10.396, 17.355], [6.852, 2.712, 23.341], [3.524, 4.286, 17.876], [1.605, 4.005, 23.713], [3.352, 1.237, 21.952], [5.035, 5.158, 20.112], [10.351, 9.211, 21.755], [3.352, 2.711, 23.339], [3.264, 9.604, 19.542], [8.163, 7.795, 20.042], [3.383, 8.722, 14.774], [6.769, 4.411, 19.437], [8.602, 1.566, 23.766], [3.352, 6.488, 21.954], [6.853, 6.487, 21.953], [8.601, 9.255, 23.713], [8.603, 5.375, 22.241], [8.283, 5.773, 20.041], [10.353, 6.489, 21.95], [1.601, 1.564, 23.764], [0.121, 8.562, 16.886], [1.714, 9.95, 18.0], [3.216, 7.722, 19.3], [10.272, 10.404, 19.355], [3.352, 7.961, 23.34], [5.102, 1.565, 23.765], [6.663, 7.78, 18.951], [6.332, 4.764, 17.501], [10.352, 1.238, 21.953], [8.428, 1.609, 15.87], [0.767, 0.945, 13.796], [5.103, 6.815, 23.765], [2.524, 10.429, 14.274], [6.851, 9.21, 21.757], [10.351, 3.962, 21.759], [8.731, 0.528, 13.62], [5.814, 5.752, 15.446], [10.182, 0.194, 12.378], [6.854, 7.96, 23.34], [2.039, 7.689, 16.818], [4.297, 6.703, 16.607], [5.098, 4.005, 23.714], [8.599, 4.007, 23.715], [6.673, 10.323, 17.532], [6.852, 1.238, 21.954], [1.58, 10.379, 20.278], [8.605, 6.814, 23.766], [5.102, 0.124, 22.24], [0.272, 1.775, 18.743], [9.169, 9.093, 15.319], [3.352, 3.961, 21.755], [3.549, 3.502, 19.762], [6.542, 1.079, 19.125], [1.601, 0.125, 22.238], [2.948, 1.785, 18.717], [5.102, 5.375, 22.241], [5.102, 9.255, 23.714], [8.601, 0.126, 22.24], [6.852, 3.96, 21.757], [0.993, 9.787, 15.526], [2.643, 6.096, 18.32], [1.6, 9.255, 23.711], [0.257, 9.886, 10.255], [8.371, 0.032, 20.047], [3.352, 9.209, 21.756], [10.352, 2.711, 23.341], [9.351, 2.447, 17.442], [1.601, 5.375, 22.241], [1.601, 6.815, 23.766], [7.148, 3.04, 13.576], [5.465, 2.728, 19.762], [5.068, 0.472, 16.308], [7.901, 2.646, 18.875], [2.16, 5.056, 19.966], [7.246, 1.433, 14.385], [3.33, 0.096, 12.424], [5.784, 0.444, 14.665], [7.642, 5.557, 14.293], [4.954, 3.554, 16.951], [0.521, 1.9, 16.219], [1.856, 1.194, 17.422], [9.97, 0.509, 15.31], [9.742, 8.35, 18.894], [0.739, 5.828, 17.881], [6.962, 7.536, 16.073], [9.664, 3.954, 13.873], [5.479, 1.89, 17.385], [8.316, 7.601, 14.826], [4.89, 4.074, 15.241], [2.411, 5.202, 11.357], [6.256, 8.576, 17.407], [3.189, 0.931, 15.93]]}, "structure_after_r2SCAN": {"cell_angstrom": [10.5, 10.5, 29.0], "elements": "O O Si O O O O O O O Si O O O Si Si O O Si Si O O Si Si O O Si O Si Si O Si Si Si Si Si O Si Si O Si O Si O O O O O Si O O O O O O Si O O O O O O O Si O O Si O O O O O Hf O O Hf O O O O O Hf Hf Hf O Hf O O O O Hf O O O Hf O O Hf Hf O O O O O O O Hf O O O Hf Hf Hf O O O O O O O O Hf O O O Hf Hf Hf O Hf O Hf O O Hf O O O O Hf Hf Hf O O O Ga O O Ga O O O Ga O Ti Ti O O O O O Ti O Ti Ga O", "tags": "0101110100101101000010010111110001110000000001010000111101111101111110002112122122111122222122111122112112122111211221212211211212222112112212211111111111111111111111", "positions_angstrom": [[8.918, 8.432, 8.413], [1.554, 6.812, 11.271], [9.775, 1.052, 7.179], [8.058, 10.062, 10.265], [9.542, 7.832, 10.951], [5.678, 0.434, 11.066], [4.837, 8.443, 8.011], [7.494, 8.205, 13.464], [6.283, 1.078, 8.627], [0.777, 1.049, 6.592], [3.652, 8.015, 16.352], [5.702, 6.305, 5.583], [1.943, 1.716, 9.287], [4.805, 6.588, 9.96], [7.134, 6.383, 6.455], [0.277, 7.491, 12.019], [3.78, 4.45, 5.328], [2.109, 9.531, 5.467], [1.842, 8.138, 6.308], [5.511, 2.351, 7.981], [6.534, 6.439, 11.846], [2.535, 3.349, 7.281], [4.111, 5.93, 5.978], [7.819, 3.769, 10.395], [6.579, 3.515, 7.758], [5.287, 6.846, 14.057], [0.604, 1.055, 9.872], [1.577, 4.476, 12.706], [6.08, 7.608, 12.889], [9.304, 9.047, 9.886], [4.159, 5.885, 7.602], [8.142, 3.76, 7.48], [2.794, 3.078, 8.85], [8.225, 4.194, 13.387], [0.446, 4.968, 13.744], [10.596, 5.371, 16.571], [8.94, 2.442, 6.88], [2.239, 0.499, 6.165], [9.228, 8.556, 6.822], [8.087, 7.658, 6.053], [5.133, 6.892, 8.446], [8.111, 5.044, 6.455], [3.501, 2.99, 6.017], [4.367, 2.756, 9.05], [4.866, 2.257, 6.507], [8.434, 4.398, 11.75], [2.849, 6.98, 5.66], [6.315, 4.386, 10.286], [3.508, 9.333, 8.34], [3.264, 0.193, 7.446], [6.653, 6.576, 7.997], [2.259, 8.384, 7.877], [5.144, 8.617, 12.03], [1.03, 5.124, 15.242], [2.286, 4.284, 9.779], [4.426, 9.927, 11.389], [0.204, 7.961, 6.365], [10.301, 6.422, 13.202], [7.681, 2.147, 10.547], [4.196, 5.042, 11.832], [4.574, 9.126, 17.272], [0.62, 8.87, 12.774], [8.663, 4.085, 8.991], [6.927, 0.783, 10.118], [3.628, 9.656, 9.942], [9.831, 6.783, 16.221], [5.495, 5.556, 11.018], [0.204, 1.736, 11.248], [9.54, 4.21, 16.877], [9.102, 10.183, 6.57], [2.8, 1.732, 5.234], [9.939, 0.973, 8.799], [10.568, 7.836, 23.444], [5.267, 10.358, 20.133], [9.909, 10.335, 17.43], [7.067, 2.588, 23.446], [3.735, 4.198, 17.994], [1.82, 3.882, 23.818], [3.567, 1.113, 22.057], [5.245, 5.05, 20.21], [10.566, 9.088, 21.86], [3.568, 2.587, 23.444], [3.466, 9.509, 19.641], [8.372, 7.69, 20.151], [3.553, 8.691, 14.908], [6.982, 4.317, 19.527], [8.818, 1.443, 23.871], [3.567, 6.364, 22.059], [7.069, 6.363, 22.058], [8.816, 9.132, 23.818], [8.818, 5.251, 22.346], [8.482, 5.673, 20.133], [10.568, 6.366, 22.055], [1.816, 1.441, 23.869], [0.286, 8.496, 16.97], [1.883, 9.874, 18.084], [3.386, 7.638, 19.37], [10.478, 10.32, 19.456], [3.568, 7.837, 23.446], [5.317, 1.441, 23.87], [6.878, 7.684, 19.057], [6.522, 4.703, 17.595], [10.567, 1.114, 22.058], [8.593, 1.532, 15.96], [0.953, 0.894, 13.869], [5.318, 6.691, 23.87], [2.718, 10.402, 14.398], [7.067, 9.087, 21.862], [10.567, 3.838, 21.864], [8.894, 0.474, 13.698], [5.949, 5.694, 15.513], [10.348, 0.201, 12.455], [7.069, 7.836, 23.445], [2.184, 7.611, 16.92], [4.454, 6.635, 16.695], [5.313, 3.882, 23.819], [8.814, 3.883, 23.82], [6.85, 10.223, 17.641], [7.068, 1.114, 22.059], [1.779, 10.268, 20.376], [8.82, 6.691, 23.871], [5.317, 0.001, 22.346], [0.455, 1.691, 18.829], [9.312, 9.033, 15.4], [3.567, 3.837, 21.86], [3.775, 3.403, 19.877], [6.743, 0.981, 19.241], [1.816, 0.001, 22.343], [3.143, 1.676, 18.836], [5.317, 5.251, 22.346], [5.317, 9.131, 23.819], [8.816, 0.002, 22.345], [7.067, 3.836, 21.862], [1.158, 9.712, 15.579], [2.818, 5.982, 18.431], [1.816, 9.132, 23.816], [0.264, 9.896, 10.268], [8.574, -0.075, 20.146], [3.568, 9.086, 21.861], [10.568, 2.587, 23.446], [9.534, 2.387, 17.518], [1.817, 5.252, 22.346], [1.816, 6.691, 23.871], [7.273, 2.94, 13.631], [5.678, 2.628, 19.871], [5.256, 0.393, 16.441], [8.098, 2.559, 18.955], [2.36, 4.963, 20.076], [7.4, 1.357, 14.479], [3.392, 0.011, 12.478], [5.938, 0.372, 14.779], [7.744, 5.483, 14.334], [5.163, 3.482, 17.053], [0.692, 1.82, 16.299], [2.026, 1.124, 17.546], [10.142, 0.45, 15.396], [9.952, 8.265, 18.98], [0.959, 5.61, 17.88], [7.104, 7.473, 16.154], [9.758, 3.893, 13.845], [5.678, 1.817, 17.501], [8.443, 7.567, 14.896], [5.068, 3.995, 15.339], [2.459, 5.213, 11.338], [6.412, 8.48, 17.527], [3.374, 0.872, 16.049]]}, "run_times": ["melt and quench of 2 cells with the learned potential PET-MAD, 64 runs (166 atoms): 3,446 to 5,649 s each on 4 vCPUs (AMD EPYC).", "r²SCAN relaxation, 128 runs (166 atoms): 92 to 744 s each on 16 vCPUs (AMD EPYC, Intel Xeon).", "HSE06 single point, 4 runs (166 atoms): 446 to 1,304 s each on 16 vCPUs (AMD EPYC, Intel Xeon)."]}